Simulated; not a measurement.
{"formula": "MgZnTe2", "space_group": "P-4m2", "property": "self-trapping of a carrier as a small polaron", "of": {"carrier": "hole"}, "method": {"name": "r²SCAN+rVV10 supercell at one k-point, searched from several distortions in PBEsol, with the carrier's self-interaction avoided by taking its energy from an orbital of the distorted, neutral cell and its forces from a run with a twentieth of it, and corrected for the cell's size", "program": "VASP 6.6.1, with our DFT code for the permittivities, and pydefect 0.10.1 for the correction", "known_error": "In 34 cases in oxides and halides, of which only three were free holes, it agreed with measurement on whether a carrier traps itself."}, "notes": ["A starting distortion around a single atom was calculated for Te, and for no other element.", "The values leave out spin–orbit coupling.", "The remaining notes are on the crystal's structure and ground state.", "The gap in r²SCAN+rVV10 is typically 20 to 30% too narrow, by our tests.", "With spin–orbit coupling a gap in r²SCAN+rVV10 is usually too narrow, so it needn't be nearer the real one than the gap without."], "caution": "The crystal's structure or ground state is in some doubt; see the notes after the results.", "values": {"trapping_energy_eV": 0.0}, "structure": {"cell": {"a": 4.409, "c": 6.319}, "sites": [["Mg", "1a", 0, 0, 0], ["Zn", "1c", 0.5, 0.5, 0.5], ["Te", "2g", 0, 0.5, 0.2651]], "relaxed_in": "r²SCAN+rVV10", "starting_structure": "a calculated one, made by putting other elements into a structure from the Materials Project or the Crystallography Open Database and relaxing it with the learned potential PET-OMat"}, "ground_state": {"method": "r²SCAN+rVV10", "program": "our DFT code", "energy_above_hull_meV_per_atom": 21, "magnetic_order": "none"}, "notes_on_the_results": {"notes": ["The supercell has 48 atoms, and its images lie 11.7 Å apart. In that cell, at one mean-value k-point, away from Γ, VASP relaxed three starting distortions with PBEsol, and then with r²SCAN+rVV10 the two lowest that stayed localised and the likeliest that didn't. In r²SCAN+rVV10, at that k-point, the undistorted cell's highest filled orbital is 87% on Te and 11% on Zn, counting only what lies within spheres about the atoms.", "No self-trapped hole was found. Held on a pair of Te that were 4.41 Å apart, it costs 0.24 eV more than a free hole at the valence-band top, and is on the verge of spreading out. So the trapping energy is given as 0. A large polaron, wider than the cell, isn't ruled out.", "The remaining notes are on the crystal's structure and ground state.", "Another structure of this formula, one from Alexandria in space group I-42d, lies 6 meV per atom below the crystal."]}, "run_times": {"this_property": ["Our DFT code, r²SCAN single point, 2 runs (4 atoms): 5 s (72 k-points) and 7 s (294 k-points) on 4 vCPUs (AMD EPYC).", "Our DFT code, r²SCAN single point with band energies, 2 runs (4 atoms, 72 k-points): 5 s (bands at 10 k-points) and 9 s (bands at 63 k-points) on 4 vCPUs (AMD EPYC).", "Our DFT code, r²SCAN DFPT Γ-point phonons, permittivity and Born charges with their ground state (4 atoms, 108 k-points, 256-point k-mesh for the density and further k-points of its own for the field's response): 42 s on 4 vCPUs (Intel Xeon 6975P-C).", "pydefect, finite-size charge corrections, 6 runs: 3 to 4 s each on 4 vCPUs (AMD EPYC), summing to 23 s."]}}